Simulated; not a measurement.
{"title": "Diffusion of Fe through C49 TiSi₂, by Ti vacancies", "series": ["Fe in silicides, on a metal's site", "Guests in C49 TiSi₂, on the Ti site"], "method": "Plane-wave PAW DFT in our DFT code, in a neutral periodic cell of the ideal crystal, of fixed size, at 0 K, with no zero-point energy or spin–orbit coupling. The learned potentials PET-MAD-S 1.6 and PET-OMat-S 1.0 proposed starting structures, and give none of the values. r²SCAN relaxed them with quicker settings: a 2×2×2 k-mesh, a smearing of 0.2 eV, coarser grids, larger cores for a host's late metals, and plane waves that fade out around 390 eV. r²SCAN's energies are single points at those structures, on a 5×5×5 mesh (interpolated from a coarser one) with that cutoff at 510 eV and a search for lower electronic and magnetic states, and are extrapolated from a smearing of 0.1 eV to none. PBEsol, RPBE and optB86b-vdW gave single points on the coarse mesh, with spin only where r²SCAN has moments and with those structures stretched to each one's own lattice, and take r²SCAN's correction for the mesh.", "search": "As the barrier was high, each potential led a search of its own. In the one that is kept, the potential found 50 forms and tried 362 paths between them. Over both, r²SCAN made 80 relaxations, screened the saddles that could matter by single points, and made 70 climbing-image elastic bands, from bent starts. No saddle's vibrations were calculated. The search allows one vacancy, within 6.0 Å of the guest, and at most one host atom on a wrong site, so it leaves out clusters of vacancies. This is diffusion through the perfect lattice, while in a real film grain boundaries are often much faster.", "definitions": "The migration barrier is the highest saddle of the lowest path found on which the guest can travel without end, over the defect's lowest form. The pair has to travel as a whole, so the vacancy must also get round the guest, or leave it and come back. A binding energy is positive where the two attract. The activation energies are the highest saddle over the lone guest on its site, with and without the cost of making the vacancy, and hold at low temperature while few guests are paired. But where a vacancy costs less than the binding energy, most guests on these sites are paired in equilibrium, so the one with equilibrium vacancies counts from the pair, and equals the migration barrier. Clusters aren't allowed for. A guest that prefers another sort of site has to pay that difference too. A removed host atom goes to a reservoir at either of two limits. Each is where the host meets that pure element (hexagonal close-packed Ti; diamond-cubic Si) or, if that comes first, where the other element's vacancies cost nothing. Each method has its own limits, which are named as in r²SCAN. These are outer bounds, which ignore antisites, the host's other compounds and any that the guest would form. A relaxation volume is by how much the defect would swell the crystal at a fixed shape (which the bulk modulus also assumes), and directions are on the conventional cell's three axes.", "known_errors": "Against measurements, the main method's activation energies with equilibrium vacancies, taken at a pure element's chemical potential or midway between the two and not at these records' narrower limits, were 51% off on average (2.25 eV, and at worst 101% too high, for Mo in MoSi₂) for 10 cases in TiC, ZrC, NbC, NiAl, MoSi₂, TiSi₂, CoSi₂ and TiN, and 9 were too high. That misses our mark for the values. The other functionals erred alike. The cell's size and the search's limits explain a part. The rest, which wasn't tested, is probably that real samples are off stoichiometry, and diffuse by clusters of defects or along boundaries. So diffusion in a real film may be many decades faster. The barrier wasn't checked apart from the other terms. In tests, a final mesh 1.6 times as dense moved 9 barriers by 0.01 eV on average (0.4% of their size, and 0.03 eV at most), and 21 vacancies' formation energies by 0.03 eV on average (1.4% of their size, and 0.13 eV at most). Cells of twice the size moved 14 barriers by 0.09 eV on average (3.0% of their size, and 0.39 eV at most), and 12 vacancies' formation energies by 0.07 eV on average (2.3% of their size, and 0.29 eV at most). VASP in our DFT code's place moved 7 barriers by 0.01 eV on average (0.3% of their size, and 0.02 eV at most), and 4 vacancies' formation energies by 0.01 eV on average (0.3% of their size, and 0.02 eV at most). The search can miss a lower path or form. Of 53 routes that a test searched again, twice as hard and with other potentials, 4 ended with a saddle or a resting form over 0.1 eV lower, and 2 with one that much higher, by up to 23% of the barrier. Binding energies are less sure in proportion. The denser mesh moved 7 of them by 0.03 eV on average (9% of their size, and 0.06 eV at most), and the larger cells moved 10 by 0.04 eV (10%, and 0.14 eV at most).", "host": {"name": "C49 TiSi₂", "structure": "ZrSi₂ type (C49)", "space_group": "Cmcm (63)", "r²SCAN lattice constants, Å": [3.527, 13.514, 3.565], "r²SCAN bulk modulus, GPa": 139, "supercell": "120 sites, at least 13.2 Å from their images", "formation energy, eV per atom": {"r²SCAN": -0.55, "PBEsol": -0.67, "RPBE": -0.52, "optB86b-vdW": -0.57}, "r²SCAN mean Bader charges, e": {"Ti": 1.25, "Si": -0.62}, "r²SCAN chemical potentials, in eV from the pure elements'": {"Ti-rich (where Si vacancies cost nothing)": {"Ti": -0.25, "Si": -0.7}, "Si-rich": {"Ti": -1.66, "Si": 0.0}}}, "values": {"migration barrier, eV": {"r²SCAN": 4.04, "PBEsol": 3.88, "RPBE": 3.47, "optB86b-vdW": 3.65}, "vacancy's formation energy, eV": {"against pure Ti": {"r²SCAN": 2.93, "PBEsol": 2.94, "RPBE": 2.6, "optB86b-vdW": 2.79}, "Ti-rich (where Si vacancies cost nothing)": {"r²SCAN": 2.68, "PBEsol": 2.94, "RPBE": 2.4, "optB86b-vdW": 2.79}, "Si-rich": {"r²SCAN": 1.27, "PBEsol": 0.93, "RPBE": 1.03, "optB86b-vdW": 1.09}}, "activation energy with equilibrium vacancies, eV": {"Ti-rich (where Si vacancies cost nothing)": {"r²SCAN": 6.65, "PBEsol": 6.74, "RPBE": 5.81, "optB86b-vdW": 6.36}, "Si-rich": {"r²SCAN": 5.24, "PBEsol": 4.73, "RPBE": 4.43, "optB86b-vdW": 4.66}}, "binding energy of the lowest pair, eV": {"r²SCAN": 0.08, "PBEsol": 0.08, "RPBE": 0.07, "optB86b-vdW": 0.07}, "activation energy at a fixed concentration of vacancies, eV": {"r²SCAN": 3.96, "PBEsol": 3.8, "RPBE": 3.41, "optB86b-vdW": 3.57}, "r²SCAN binding energy of a pair 4.69 Å apart, partly with the quicker settings, eV": 0.03, "the path's highest hop that moves the guest": {"in which": "the guest moves 2.53 Å", "its top over the lowest pair, eV": {"r²SCAN": 3.37, "PBEsol": 3.56, "RPBE": 3.13, "optB86b-vdW": 3.3}}, "directions": "That barrier is for travel along [1 0 0] or any equivalent. A vacancy that goes further than 6.0 Å from the guest wasn't tried, and might open more directions at that barrier.", "migration barrier within the (0 1 0) plane or any equivalent (an upper bound), eV": {"r²SCAN": 4.29, "PBEsol": 4.02, "RPBE": 3.66, "optB86b-vdW": 3.77}, "migration barrier in all three dimensions (an upper bound), eV": {"r²SCAN": 6.55, "PBEsol": 6.77, "RPBE": 5.87, "optB86b-vdW": 6.16}, "agreement": "r²SCAN, PBEsol, RPBE and optB86b-vdW put the migration barrier from 3.47 to 4.04 eV, a spread of 14% of r²SCAN's value."}, "rates": {"about": "Each is log₁₀ of a rate in s⁻¹, as ν exp(−E/kT) with that functional's energy. ν is 7.1 THz, the frequency in a sine-shaped well of the limiting hop's r²SCAN height, length and mass. That leaves out the entropy and the number of equivalent hops, which can add two or more decades, and an error of 0.1 eV is 0.75 decades at 400 °C.", "one pair's passages over the highest saddle": {"100 °C": {"r²SCAN": -41.8, "PBEsol": -39.6, "RPBE": -34.1, "optB86b-vdW": -36.4}, "400 °C": {"r²SCAN": -17.4, "PBEsol": -16.2, "RPBE": -13.2, "optB86b-vdW": -14.4}, "800 °C": {"r²SCAN": -6.1, "PBEsol": -5.4, "RPBE": -3.5, "optB86b-vdW": -4.3}}}, "the lowest form, in r²SCAN": {"form": "The guest is on a site of Ti, 0.21 Å from its centre. Empty site: Ti (5.0 Å from the guest).", "guest's nearest atoms' distances, Å": {"Si": [2.49, 2.5, 2.52, 2.52, 2.54, 2.55, 2.56, 2.63, 2.93, 3.17]}, "guest's Bader charge, e": 0.25, "guest's Bader volume, Å³": 11.6, "guest's moment, μB": 2.33, "relaxation volume, Å³": -8.0, "atoms around the guest (x y z from it, Å)": "Si 1.74 -1.79 0.01; Si -0.03 -1.76 -1.78; Si -0.03 -1.77 1.79; Si -1.79 -1.77 0.00; Si 1.67 0.77 -1.74; Si 1.68 0.77 1.76; Si -1.72 0.85 1.70; Si -1.77 0.87 -1.74; Si 1.71 2.38 0.01; Si -1.91 2.53 -0.07; Ti -0.04 2.99 1.78; Ti 3.49 0.21 0.00; Ti -0.04 3.00 -1.79"}, "the highest saddle, in r²SCAN": {"on a hop in which": "an atom of Si moves 2.14 Å and an atom of Ti moves 2.07 Å", "guest's nearest atoms' distances, Å": {"Si": [2.14, 2.15, 2.17, 2.18, 2.19, 2.3]}, "guest's Bader charge, e": -1.4, "guest's Bader volume, Å³": 13.5, "guest's moment, μB": 0.0, "relaxation volume, Å³": 10.1, "atoms around the guest (x y z from it, Å)": "Si -0.10 -0.74 2.01; Si -2.05 -0.66 -0.01; Si -0.08 2.17 0.01; Si -0.08 -0.65 -2.08; Si 2.17 -0.31 0.00; Si 0.78 -2.14 -0.33; Ti 1.69 1.44 -1.82; Ti 1.68 1.41 1.85; Ti -1.84 1.36 -1.79; Ti -1.84 1.36 1.81"}, "path": {"about": "Energies here are r²SCAN's with the quicker settings, over form A, which is the lowest with the final ones. These hops can be repeated without end, and each round advances the guest by 3.53 Å along [1 0 0] on average.", "forms": {"A": {"energy, eV": 0.0, "form": "The guest is on a site of Ti, 0.21 Å from its centre. Empty site: Ti (5.0 Å from the guest)."}, "B": {"energy, eV": 0.04, "form": "The guest is on a site of Ti, 0.15 Å from its centre. Empty site: Ti (5.0 Å from the guest)."}, "C": {"energy, eV": 1.05, "form": "The guest lies off the sites, 1.88 Å from the nearest. Empty sites: Ti (2.8 Å from the guest), Ti (2.8 Å from the guest)."}, "D": {"energy, eV": 0.5, "form": "The guest lies off the sites, 1.88 Å from the nearest. Empty sites: Ti (2.7 Å from the guest), Ti (5.7 Å from the guest)."}, "E": {"energy, eV": 3.74, "form": "The guest lies off the sites, 1.78 Å from the nearest. Empty or shared sites: Ti (2.6 Å from the guest), Ti (4.4 Å from the guest), Ti (5.6 Å from the guest). An atom of Ti (4.0 Å from the guest) stands on a site of Si. An atom of Si lies off the sites, 2.28 Å from the guest."}, "F": {"energy, eV": 0.28, "form": "The guest lies off the sites, 1.88 Å from the nearest. Empty sites: Ti (2.7 Å from the guest), Ti (4.4 Å from the guest)."}}, "hops": [{"from": "A", "to": "B", "in which": "an atom of Ti moves 3.3 Å", "top, eV": 3.92}, {"from": "B", "to": "C", "in which": "the guest moves 2.75 Å", "top, eV": 2.8}, {"from": "C", "to": "B", "in which": "the guest moves 2.75 Å", "top, eV": 2.8}, {"from": "B", "to": "D", "in which": "the guest moves 2.53 Å", "top, eV": 3.35}, {"from": "D", "to": "E", "in which": "an atom of Si moves 2.14 Å and an atom of Ti moves 2.07 Å", "top, eV": 4.02}, {"from": "E", "to": "F", "in which": "an atom of Ti moves 2.36 Å and an atom of Si moves 2.02 Å", "top, eV": 3.93}, {"from": "F", "to": "E", "in which": "an atom of Ti moves 2.36 Å and an atom of Si moves 2.02 Å", "top, eV": 3.93}, {"from": "E", "to": "D", "in which": "an atom of Si moves 2.14 Å and an atom of Ti moves 2.07 Å", "top, eV": 4.02}, {"from": "D", "to": "B", "in which": "the guest moves 2.53 Å", "top, eV": 3.35}, {"from": "B", "to": "A", "in which": "an atom of Ti moves 3.3 Å", "top, eV": 3.92}]}, "run_times": ["r²SCAN relaxation of the perfect supercell, in our DFT code (120 atoms): 64 s on 16 vCPUs (AMD EPYC).", "r²SCAN single points at the full cutoff, on the fine mesh with a search for lower electronic states, and on the coarse mesh, in our DFT code, 10 runs (119 to 120 atoms): 25 to 36 s each on one H100.", "single points in PBEsol, RPBE, optB86b-vdW, in our DFT code, 4 runs (119 to 120 atoms): 10 to 88 s each on one H100.", "relaxations of a reference crystal or molecule in each functional, in our DFT code, 8 runs (2 to 8 atoms): 6 to 86 s each on 8 vCPUs (AMD EPYC).", "a search for forms and paths with the learned potential PET-OMat-S 1.0, which only proposes structures (119 atoms): 1,796 s on 8 vCPUs (AMD EPYC).", "a stretch of the search for the lowest path, which is many r²SCAN relaxations and elastic bands, in our DFT code, 3 runs (119 atoms): 329 to 2,722 s each on one H100.", "a search for forms and paths with the learned potential PET-MAD-S 1.6, which only proposes structures (119 atoms): 5,632 s on 8 vCPUs (Intel Xeon).", "a search for single sites' forms with the learned potential PET-OMat-S 1.0, which only proposes structures, 2 runs (119 to 120 atoms): 103 to 320 s each on 4 vCPUs (AMD EPYC).", "r²SCAN relaxations of one site, in our DFT code, 2 runs (119 to 120 atoms): 164 to 245 s each on 8 vCPUs (AMD EPYC)."]}